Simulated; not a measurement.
{"formula": "Mg2GaCrN4", "space_group": "Pmn2_1", "property": "effective masses", "method": {"name": "r²SCAN without spin–orbit coupling or phonons, as the bare bands' conductivity masses, averaged over each edge's carriers at 300 K", "program": "The DFT code and BoltzTraP2 26.3.1", "known_error": "We have no test on magnets or on bands as narrow as its holes', whose masses depend strongly on the functional, and whose real carriers often hop as small polarons."}, "notes": ["A carrier's mass is the harmonic mean over directions.", "The distance to the next band is the least at one k-point, among the states within 0.1 eV of the edge.", "A density-of-states mass is that of one band with both spins which would hold as many carriers.", "The moments are held in their order, which a real crystal may have lost at 300 K. Another order, even of nearly the same energy, can halve or double a heavy mass.", "Coordinates of k are in the reciprocal axes of the conventional cell.", "The remaining notes are on the crystal's structure and ground state.", "r²SCAN can choose the wrong magnetic order, or give one to a crystal that really has none."], "caution": "Some of these results are doubtful; see the notes after them.", "values": {"electron_mass_mₑ": 3.0, "electron_masses_by_direction_mₑ": {"along a": 2.2, "along c": 2.3, "along b": 8.5}, "electron_density_of_states_mass_mₑ": 4.4, "effective_density_of_conduction_states_at_300_K_per_cm3": 2.3e+20, "conduction_bottom_at": "near k = (0.5, 0.1, 0.49)", "distance_to_the_next_conduction_band_of_its_spin_eV": 0.0, "distance_to_the_conduction_bottom_of_the_other_spin_eV": 0.91, "hole_mass_mₑ": 4.2, "hole_masses_by_direction_mₑ": {"along c": 2.1, "along b": 8.1, "along a": 8.7}, "hole_density_of_states_mass_mₑ": 5.6, "effective_density_of_valence_states_at_300_K_per_cm3": 3.3e+20, "valence_top_at": "near k = (0.31, 0.5, 0)", "distance_to_the_next_valence_band_of_its_spin_eV": 0.0, "distance_to_the_valence_top_of_the_other_spin_eV": 1.54}, "structure": {"cell": {"a": 6.383, "b": 5.697, "c": 5.163}, "sites": [["Mg", "4b", 0.2485, 0.1697, 0], ["Ga", "2a", 0, 0.3466, 0.4964], ["Cr", "2a", 0, 0.666, 0.9934], ["N", "2a", 0, 0.3752, 0.119], ["N", "2a", 0, 0.6558, 0.6511], ["N", "4b", 0.2382, 0.8148, 0.0931]], "relaxed_in": "r²SCAN", "starting_structure": "a calculated one from the Alexandria database"}, "ground_state": {"method": "r²SCAN", "program": "dft", "energy_above_hull_meV_per_atom": 70, "magnetic_order": "ferromagnetic"}, "notes_on_the_results": {"notes": ["Two bands of one spin meet at the conduction bottom, to within 5 meV.", "The gap of these bands, 0.39 eV, is well under HSE06's, 1.94, but HSE06 can overstate the gaps of such compounds, so either may be the nearer.", "The real crystal may be a metal, without these band edges.", "The remaining notes are on the crystal's structure and ground state.", "Without a U, the gap in r²SCAN of a compound with moments on an open d shell can be several times too narrow."]}, "run_times": {"this_property": ["r²SCAN single point with band energies, 7 runs (16 atoms, 256 k-points, spin-polarised): from 17 s (bands at 6 k-points) to 56 s (bands at 320 k-points) on 16 vCPUs (AMD EPYC), summing to 3.8 min.", "BoltzTraP2, band interpolation and Boltzmann transport (16 atoms, 4 bands, 558 irreducible k-points): 26 s on 4 vCPUs (AMD EPYC).", "Together these used 62 vCPU-minutes."]}}